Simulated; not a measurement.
{"formula": "Rb2Sb2Se3S", "space_group": "P1", "property": "point defect", "of": {"defect": "Sb vacancy", "site": ["Sb", "1a", 0.7319, 0.2567, 0.4662]}, "method": {"name": "HSE06 supercell at one k-point, with the atoms held where r²SCAN+rVV10 left them after a search in PBEsol, and corrected for its size", "program": "VASP 6.6.1, with our DFT code for the band gap and the permittivities, and pydefect 0.10.1 for the correction"}, "notes": ["Charges from +3 to −3 were calculated, in a supercell of 48 atoms whose images lie 12.6 Å apart. There, at one mean-value k-point, away from Γ, VASP relaxed 38 defect structures with PBEsol, and then, with r²SCAN+rVV10, the best at each charge that the defect held. A relaxation stops, often at its first step in the second functional, once it is predicted to gain under 4 meV more in the first or 8 meV in the second, and that gain is counted. One that runs out of steps may have up to 50 meV left. The size correction (after Kumagai and Oba) uses a static permittivity of 5 to 32 by axis. Of two sites it is on the one that is lowest at a charge of −3, by 0.09 eV in PBEsol. Its other charges were started only there, and on another site its levels may differ.", "The remaining notes are on the crystal's structure and ground state.", "The gap in r²SCAN+rVV10 is typically 20 to 30% too narrow, by our tests."], "caution": "Some of these results are doubtful; see the notes after them.", "structure": {"cell": {"a": 6.63, "b": 6.794, "c": 7.117, "alpha": 113.72, "beta": 106.92, "gamma": 93.58}, "sites": [["Rb", "1a", 0, 0, 0], ["Rb", "1a", 0.3137, 0.7146, 0.4805], ["Sb", "1a", 0.5668, 0.44, 0.9929], ["Sb", "1a", 0.7319, 0.2567, 0.4662], ["Se", "1a", 0.3674, 0.2346, 0.5242], ["Se", "1a", 0.8017, 0.6285, 0.4579], ["Se", "1a", 0.9313, 0.4637, 0.9297], ["S", "1a", 0.5105, 0.0928, 0.0101]], "relaxed_in": "r²SCAN+rVV10", "starting_structure": "a calculated one from the Open Quantum Materials Database"}, "values": {"host_band_gap_eV": 2.14, "stable_charges": null, "transition_levels": [{"charges": "+1/-1", "above_valence_band_eV": null, "below_conduction_band_eV": null}, {"charges": "-1/-3", "above_valence_band_eV": null, "below_conduction_band_eV": null}]}, "ground_state": {"method": "r²SCAN+rVV10", "program": "our DFT code", "energy_above_hull_meV_per_atom": 21, "magnetic_order": "none"}, "notes_on_the_results": {"notes": ["VASP then ran HSE06 on six of the defect's structures and on the perfect cell, with the atoms held. Those are the states that were stable in r²SCAN or might become so, and the hybrid hasn't tested any other charge. The valence-band top is the perfect cell's highest level, moved by r²SCAN's step from its k-point to the true top, and the gap of 2.1 eV is HSE06's by our DFT code. These values leave out spin–orbit coupling, which narrows the ground state's gap by 0.05 eV.", "As the Fermi level rises through the gap, the defect's charge seems to go from +1 to −1, then −3. (+1/−1) isn't settled, and came out 1.19 eV above the valence-band top and 0.95 eV below the conduction-band bottom. It takes more than one electron at once (negative U), and there the charge 0 lies 0.28 eV higher. (−1/−3) isn't settled: at a charge of −2, the search for a trapped hole found only one that has at most a quarter of its orbital on any one atom, and whose depth this method can't give. Such a carrier can still be a small polaron that one atom shares with its neighbours. By r²SCAN or r²SCAN+rVV10, with the self-interaction taken out, most that we examined had over two thirds of their orbital on seven atoms. Whatever that state's energy, the charges −1 and −3 cross 1.32 eV above the valence-band top and 0.82 eV below the conduction-band bottom. The charge of −1 may not be stable at all, since the state at a charge of −2 may lie lower.", "Counting from the valence-band top, the study from r²SCAN+rVV10's energies, in the same gap, has (+1/−1) at 1.02 eV; (−1/−3) unsettled at 1.17 eV. Not all of that study's levels are settled.", "At a charge of −3, one Se atom nearby moves 1.6 Å away from the site, and then has 2 Sb at 2.69 to 2.97 Å and 3 Rb at 3.38 to 3.52 Å, while one other Se atom moves 1.1 Å away from the site. At a charge of −1, one Se atom nearby moves 1.9 Å, and then has 1 Se at 2.45 Å and 1 Sb at 2.63 Å, while one other Se atom moves 1.7 Å away from the site. At a charge of +1, one Se atom nearby moves 2.5 Å, into the empty site, and then has 2 Se at 2.37 to 2.63 Å and 1 S at 2.79 Å.", "At a charge of +3 and +1 at least one starting structure didn't settle, or rearranged the whole cell, and is left out. At a charge of −1 or above, the vacancy's holes can bond the anions around it in many ways. So further starting structures brought those anions together, or moved one towards the empty site. The most promising new structures, if any, were also relaxed in r²SCAN+rVV10, and count where it finds them clearly lower. A still lower one isn't ruled out.", "At a charge of +1 it has in effect become Se on Sb's site beside a vacancy of Se. No barrier to that change was calculated, so a plain vacancy may persist, with other levels. Only the nearest neighbours are listed, so longer bonds may be left out."], "on_the_method": {"known_error": "This sort of defect wasn't checked systematically, but donors' levels deeper than 0.1 eV were 0.3 eV from measured ones on average, and anion vacancies' 0.5 eV."}}, "run_times": {"this_property": ["Our DFT code, r²SCAN single point (8 atoms, 36 k-points): 9 s on 4 vCPUs (Intel Xeon).", "Our DFT code, r²SCAN single point (8 atoms, 150 k-points): 10 s on 16 vCPUs (Intel Xeon).", "Our DFT code, r²SCAN single point with band energies (8 atoms, 36 k-points, bands at 155 k-points): 17 s on 16 vCPUs (Intel Xeon).", "Our DFT code, r²SCAN single point with band energies, 4 runs (8 atoms): from 15 s (36 k-points, bands at 15 k-points) to 26 s (36 k-points, bands at 80 k-points) on 4 vCPUs (Intel Xeon), summing to 81 s.", "Our DFT code, HSE06 single point with band energies (8 atoms, 48 k-points, bands at 3 k-points): 3.4 min on 16 vCPUs (Intel Xeon).", "Our DFT code, r²SCAN DFPT Γ-point phonons, permittivity and Born charges with their ground state (8 atoms, 4×4×4 k-mesh, further k-points of its own for the field's response): 54 s on 16 vCPUs (AMD EPYC).", "pydefect, finite-size charge corrections, 57 runs: 1 to 3 s each on 4 vCPUs, summing to 95 s.", "Its runs, timed or not, include those on the perfect crystal, and the semilocal search for the defect's structures."]}}